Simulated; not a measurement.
{"fragment": "CO", "formula": "CO", "face": "C49-TiSi₂(021)", "about": "Part of a network of reactions for the thermal atomic layer deposition of TiSi2 on itself. The slab was cut from the crystal at rev-vdW-DF2's lattice (a = 3.537, b = 13.585, c = 3.572 Å), and is 8.6 Å thick, with its lowest 56% of atoms held and Si outermost. In rev-vdW-DF2 it had the lowest surface energy, by only 0.1%, of 34 endings of 9 low-index faces that aren't polar, each in its smallest cell, at chemical potentials midway between those of the film's equilibria with its two neighbouring solids. In rev-vdW-DF2's tests of this slab with Cl, CO and an adatom, a finer k-mesh than the energies' moved an energy of adsorption by up to 0.010 eV (0.7%), a wider cell (where the site was the same) by 0.01 eV (0.8%), and more held layers by 0.04 eV (3.3%), where the percentages are of those energies' mean size. By rev-vdW-DF2's static energies this ending would take up more Si even at the film's Si-poor limit, so a lone fragment here binds to a face that would probably be partly covered. The solid TiSi2 of a cycle's reactions is the usual form, against which this one's static energy is -0.015 eV an atom in rev-vdW-DF2. The film is taken to be this form of the crystal, though it may grow in another, or be amorphous.", "method": "Plane-wave PAW DFT. rev-vdW-DF2 made the structures and vibrations, from starts that learned potentials proposed, and r²SCAN+rVV10, optB88-vdW and RPBE are single points on those structures. optB88-vdW is close kin to rev-vdW-DF2, so their agreement shows little, and RPBE has no dispersion, so it binds large fragments too weakly. A star marks what is adsorbed. Each fragment is alone in its cell on a clean face, where a film that grows is crowded and rough. Energies are electronic, with no zero-point energy unless they say so. The slab is Ti30Si60, with its lowest 50 atoms held, in a cell of 1.36 nm² by 25 Å, with a dipole correction. Its k-mesh is 2×2 shifted for structures and 3×3 for energies, which are extrapolated from a Gaussian smearing of 0.2 eV. Each energy had a search for lower electronic states. rev-vdW-DF2's also tested for a magnet, and the other methods have spin only where it found one. Free molecules and solids were relaxed in rev-vdW-DF2 too, in cells and meshes of their own, and each method has one cutoff for them and the slab. Atoms count as bonded within 1.22 times the sum of their covalent radii plus 0.1 Å, and hollows of different stacking aren't told apart. Wavenumbers are with the slab held still, so by the reduced mass the stretch of a bond to one of its atoms is too low, by up to about half where that atom is much the lighter.", "search": "The learned potential PET-MAD relaxed 40 starts, which were made by docking it at random sites. It then tried 16 changes to the lowest. Another learned potential relaxed 48 more starts. DFT relaxed 5 of the proposed structures.", "known_errors": ["Against 9 binding energies of H, O and small molecules on Ru, Rh and Ir, derived from measurements, the mean absolute error was 0.33 eV (29% of the mean size) in rev-vdW-DF2, 0.49 (43%) in r²SCAN+rVV10, 0.33 (29%) in optB88-vdW and 0.29 (25%) in RPBE. In rev-vdW-DF2, all of them were too strong. RPBE's error is mostly that of NH₃ and two alkanes, which it binds too weakly or not at all. In rev-vdW-DF2, 7 differences between them of over 0.2 eV (0.61 on average) were 25% off, and 100% had the right sign. So rev-vdW-DF2 missed our pass mark (0.2 eV and 25%, with differences under 50% off and 85% right in sign). Trends between faces are barely tested. No measured case had a halogen, a precursor or a large ligand, or was on Mo or a compound.", "A random 75 early fragments were searched again, about three times as hard and from another seed. In rev-vdW-DF2 that found a state over 0.1 eV lower (3% of a mean formation energy) in 6 of them, by at most 0.8 eV. The larger ones among them had had about 50 to 65 starts on PET-MAD, where later ones have 112."], "adsorption_energy_eV": {"reaction": "CO(g) → CO*", "rev-vdW-DF2": -1.13, "r²SCAN+rVV10": -1.14, "optB88-vdW": -1.09, "RPBE": -0.69, "range": "0.45 eV, 44% of their mean size (0.05 eV without RPBE)", "signs": "agree"}, "formation_energy_eV": {"reaction": "CH4(g) + H2O(g) → CO* + 3 H2(g)", "rev-vdW-DF2": 1.63, "r²SCAN+rVV10": 1.93, "optB88-vdW": 1.54, "RPBE": 2.03, "range": "0.49 eV, 27% of their mean size (0.39 eV without RPBE)", "signs": "agree"}, "desorption": {"about": "Whole, by detailed balance with an ideal gas, assuming that every collision sticks with no barrier, on 15 sites a nm². It may react sooner. The adsorbate's atoms vibrate harmonically on a rigid slab, with imaginary modes and those under 50 cm⁻¹ raised to that, which understates the entropy of what is loosely bound.", "°C": [200, 300, 400], "rev-vdW-DF2_zero_point_change_on_adsorbing_eV": 0.07, "free_energy_of_adsorption_at_10_Pa_eV": {"rev-vdW-DF2": [0.03, 0.25, 0.48], "r²SCAN+rVV10": [0.01, 0.24, 0.47], "optB88-vdW": [0.06, 0.29, 0.51], "RPBE": [0.46, 0.69, 0.92]}, "log10_rate_constant_per_s": {"rev-vdW-DF2": [4.5, 6.4, 7.7], "r²SCAN+rVV10": [4.3, 6.3, 7.6], "optB88-vdW": [4.8, 6.7, 8.0], "RPBE": [9.1, 10.2, 11.0], "range": [4.8, 3.9, 3.4], "range_without_RPBE": [0.5, 0.4, 0.4]}}, "in_rev-vdW-DF2": {"bonded": "C to 1 Ti", "bonds_to_the_slab_Å": {"C1–Ti(s)": [2.09]}, "own_bonds_Å": {"C1–O2": 1.16}, "bader_charge_e": -0.38, "bader_charges_e": {"C1": 0.73, "O2": -1.11}, "work_function_eV": {"clean": 4.95, "with_it": 5.04}, "d_band_centre_of_the_bonded_atoms_when_clean_eV": 1.01, "largest_move_of_a_slab_atom_Å": 0.14, "wavenumbers_cm-1": "62 80 323 380 404 1936", "poses_and_their_eV_above_it_on_the_structures_mesh": [["C to 1 Ti", 0.0], ["C to 1 Ti", 0.02], ["C to 2 Si and 2 Ti; O to 1 Si and 1 Ti", 0.42], ["C to 1 Si and 2 Ti; O to 1 Si and 1 Ti", 0.48]], "structure_Å": "C1 0.00 0.00 1.10; O2 -0.08 -0.09 2.25; Ti(s) 0.17 0.20 -0.97"}, "run_times": ["a search for a fragment's poses with the learned potential PET-MAD (92 atoms): 140 s on 16 vCPUs (AMD EPYC).", "relaxations with a learned potential, and not DFT (92 atoms): 7 s on one shared H100.", "rev-vdW-DF2 relaxation of a slab, 6 runs (90 to 92 atoms): 52 to 168 s each on 16 vCPUs (AMD EPYC, Intel Xeon).", "rev-vdW-DF2 single point on a slab, with a search for lower electronic states, 3 runs (90 to 92 atoms): 31 to 457 s each on 16 vCPUs (AMD EPYC, Intel Xeon).", "r²SCAN+rVV10 single point on a slab, with a search for lower electronic states, 2 runs (90 to 92 atoms): 119 to 131 s each on 16 vCPUs (AMD EPYC).", "optB88-vdW single point on a slab, with a search for lower electronic states, 2 runs (90 to 92 atoms): 33 to 53 s each on 16 vCPUs (AMD EPYC).", "RPBE single point on a slab, with a search for lower electronic states, 2 runs (90 to 92 atoms): 42 to 44 s each on 16 vCPUs (AMD EPYC).", "rev-vdW-DF2 force constants of an adsorbate by finite differences in the DFT code (92 atoms): 334 s on 16 vCPUs (Intel Xeon)."]}